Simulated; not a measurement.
{"formula": "Ni2MnPtO8", "space_group": "P2/m", "property": "magnetic moments under pressure", "method": {"name": "r²SCAN+U (U = 2.4 eV on Ni and 1.7 eV on Mn), from cells of slightly less and more volume with the shape and atoms relaxed, at 0 K", "program": "dft", "known_error": "In our tests of r²SCAN on three strongly magnetic metals, the net moment's fall with pressure was within 12% of the measured one in two of them, but three times too small in YFe₂, and in 29 crystals whose d ln m/d ln V was 1 or more, another meta-GGA found no magnetic order in half, and typically differed by a factor of two in the rest."}, "notes": ["The values leave out spin–orbit coupling.", "The remaining notes are on the crystal's structure and ground state.", "The magnetic orders were compared without spin–orbit coupling, which is strong on Pt, and can change which is lowest.", "r²SCAN+U can choose the wrong magnetic order, or give one to a crystal that really has none."], "caution": "The crystal's structure or ground state is in some doubt; see the notes after the results.", "structure": {"cell": {"a": 4.325, "b": 5.929, "c": 4.492, "beta": 90.73}, "sites": [["Ni", "2i", 0, 0.2457, 0], ["Mn", "1g", 0.5, 0, 0.5], ["Pt", "1h", 0.5, 0.5, 0.5], ["O", "2m", 0.2259, 0, 0.1678], ["O", "2n", 0.2233, 0.5, 0.1613], ["O", "4o", 0.2734, 0.2417, 0.665]], "relaxed_in": "r²SCAN+U (U = 2.4 eV on Ni and 1.7 eV on Mn)", "starting_structure": "a calculated one from the Alexandria database"}, "values": {"log_moment_slope_with_log_volume": 2.57, "hydrostatic_bulk_modulus_GPa": 135}, "ground_state": {"method": "r²SCAN+U", "program": "dft", "energy_above_hull_meV_per_atom": 123, "magnetic_order": "ferrimagnetic"}, "notes_on_the_results": {"notes": ["With 2% less and more volume (steps of 0.02 in ln V), and the shape and atoms relaxed, in the same magnetic order, the pressure changes by +2.97 and −2.44 GPa, which is a bulk modulus of 135 GPa. Each 1% of volume changes a by 0.45%, b by 0.17% and c by 0.38%, and the angles too.", "The integral of the spin density's size, which is 0.64 μB per atom, changes by −5.39% when squeezed and by +4.90% when stretched, so d ln m/d ln V is 2.57. The net moment doesn't change.", "The remaining notes are on the crystal's structure and ground state.", "The crystal comes out as a metal with its U, which suits insulators: a U favours moments, and an order of charges or orbitals that would open a gap can be missed."]}, "run_times": {"this_property": ["r²SCAN+U relaxation in a fixed cell, 9 runs (12 atoms, 768 k-points, spin-polarised): from 42 s (3 steps) to 67 s (4 steps) on 16 vCPUs (AMD EPYC), summing to 8.5 min."]}}